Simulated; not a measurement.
{"formula": "Ni6ZnP", "space_group": "R-3m", "property": "orbital make-up of the electronic states", "method": {"name": "r²SCAN, with Löwdin's projections of the states", "program": "our DFT code", "known_error": "In our tests on 61 crystals, our DFT code and VASP agreed within 0.05 eV on a centre and 1 point on a share nine times in ten, but another choice of orbitals often changes a share by 10 to 60% of itself, and typically moves a centre by 0.1 eV, or by 0.3 for an early metal's d and 0.7 for a metal's p."}, "notes": ["Our DFT code projects the states on free atoms' orbitals, made orthogonal by Löwdin's method, and our own script averages over energy, so counts and shares are approximate.", "A shell's centre is the mean energy of the middle 80% of its filled states, over all its element's atoms, and its marks are the means around their 10% and 90% points. Its count includes its share of the bonds, so a formally empty shell has one too.", "In our tests against measurement (in arXiv:1505.05245 and arXiv:2007.11150), r²SCAN put the d states of Zn and Cd 1.6 to 3.2 eV too high.", "Energies are from the Fermi level, and states are counted down to −12 eV, or −17 for Zn 3d and P 3p. A shell may have gaps between its marks, so its centre is a mean and needn't be a level. Weight in a distant band can pull a mark far out, and the centre too.", "Densities of states are of both spins, and are converged to about 5%, except beside narrow peaks and in dips. Those at the Fermi level are averaged over about 0.1 eV, so beside a steep edge they take in its tail.", "The rest of the states lies in shells that aren't named, such as most elements' outer s, or in no orbital, as between the atoms. Most metals' empty p shells aren't projected on, so their neighbours' counts and shares take in part of that weight."], "caution": "The crystal's structure or ground state is in some doubt; see the notes after the results.", "structure": {"cell": {"a": 3.937, "c": 19.266}, "sites": [["Ni", "6c", 0, 0, 0.1326], ["Ni", "6c", 0, 0, 0.261], ["Ni", "6c", 0, 0, 0.3887], ["Zn", "3a", 0, 0, 0], ["P", "3b", 0, 0, 0.5]], "relaxed_in": "r²SCAN", "starting_structure": "a calculated one from the Alexandria database"}, "values": {"filled_shells": {"Ni 3d": {"electrons_per_atom": 8.9, "centre_eV": -2.07, "lower_mark_eV": -4.1, "upper_mark_eV": -0.6}, "Zn 3d": {"electrons_per_atom": 10.0, "centre_eV": -7.32, "lower_mark_eV": -7.5, "upper_mark_eV": -6.6}, "P 3p": {"electrons_per_atom": 3.8, "centre_eV": -5.91, "lower_mark_eV": -7.9, "upper_mark_eV": -2.2}}, "states_at_the_fermi_level_per_eV_per_atom": 0.73, "mean_states_per_eV_per_atom_in_ranges_from_the_fermi_level": {"−1.5 to 0 eV": 1.7, "−0.3 to 0 eV": 0.63, "0 to 0.3 eV": 0.68, "0 to 1.5 eV": 0.43}, "shares_at_the_fermi_level_percent": {"Ni 3d": 85, "P 3p": 5, "the rest": 10}, "states_at_the_fermi_level_per_eV_per_atom_of_its_element": {"Ni 3d": 0.83, "Zn 3d": 0.01, "P 3p": 0.29}}, "ground_state": {"method": "r²SCAN", "program": "our DFT code", "energy_above_hull_meV_per_atom": 95, "magnetic_order": "antiferromagnetic", "kind_of_order_is_decided_in_this_method": false}, "notes_on_the_results": {"notes": ["Within 1.5 eV of the Fermi level the density of states, per eV and atom and averaged over about 0.1 eV, is highest (2.61) at −0.65 eV. It stays above half of that from −1.43 to −0.38 eV. Within 1.5 eV of the Fermi level it is lowest (0.28) at +1.40 eV.", "The remaining notes are on the crystal's structure and ground state.", "The magnetic order is undecided, since the lowest states are too close to rank with confidence. Only some starts reach its moments, and DFT often gives such a metal moments that the real one lacks, so this one's may not be real."]}, "run_times": {"this_property": ["Our DFT code, r²SCAN single point with density of states (8 atoms, 11×11×11 k-mesh, 20×20×20 k-mesh for the density of states, spin-polarised): 2.3 min on 16 vCPUs (AMD EPYC)."]}}